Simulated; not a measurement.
{"kind": "a ferroelectric domain wall's energy and its barrier to moving", "material": "BN", "phase": "wurtzite (P6₃mc), whose non-polar parent has flat hexagonal layers. That phase is assumed, and needn't be the stable one, nor switch in practice", "condition": "a bulk crystal strained across its polar axis, by +2% in both directions, with c relaxed, as in a film", "wall": "180° wall on (31-40), an IDB* with a kink every 3½ cells, whose step moves those kinks", "method": "Plane-wave PAW DFT at 0 K, with no applied field and no zero-point energy, in our DFT code, whose builds are named with the runs below. The main method is r²SCAN+rVV10, on whose forces the structures were relaxed. The periodic cell has 140 sites and two walls, and is 22 Å long. Its first two vectors are the single domain's, and its third was free, under that domain's own stress, so that the energies are enthalpies. The two domains were joined at a plane and relaxed, from 3 starts. The learned potential PET-MAD then relaxed 15 shaken or shifted copies of one wall, and found no other low form that passed our tests. The step is a climbing elastic band of 7 images, on which one wall moves by 0.62 Å to its next like place, everywhere at once. PET-MAD relaxed 4 starting paths, and DFT 2 of them, with steps that the potential proposed. All that was done again in r²SCAN and PBEsol, each from its own relaxed crystal. The values in LDA and HSE06 are single points on the main method's structures, stretched to each one's own lattice, which tend to agree better than separate relaxations would. Our DFT code's energies are on a 5×2×1 k-mesh through Γ, where the relaxations had it shifted, at a cutoff of 540 eV (510 in HSE06). Its search for lower electronic states was on for each of those points, which were closed shells, without spin. A real wall moves far more easily, by small nuclei and with the help of heat.", "numerical_checks": "In a few early wurtzites and PbTiO₃, VASP's wall energies and barriers on the same structures lay within 3% of these. In 19 walls a search three times as wide changed no energy by over 0.1%, and lowered no barrier by over 3.4 mJ/m² (7%). In short cells of 17 wurtzites and PbTiO₃ the RPA's wall energies lay 3 to 14% over r²SCAN's, and its barriers within 9%. In AgI, CuI and CuBr its energies were 25 to 290% higher, and its barriers up to 41%. In nine fluorites its energies lay within 3%, but for the Pbca wall's, which were about 10 mJ/m² (35 to 71%) lower, and its barriers were up to 54% higher. In longer cells GaN's values moved by under 1%, and the energy and barrier of PbTiO₃'s 90° wall by 1.5 and 11%.", "series": ["The 180° wall on (31-40), an IDB* with a kink every 3½ cells, whose step moves those kinks, in bulk BN that is strained across its polar axis, changing the biaxial strain"], "lab_check": "No measured barrier or binding energy was found, nor any directly measured wall energy, so those are unchecked. The main method met five of six marks on walls' structure and gap, which were set beforehand. At GaN's (10-10) wall one domain's Ga layers lie 7.5 pm along c from the other's N layers, against a measured 8 ± 1 (7% less), and the wall expands by 4.7 pm, against 0 ± 4, which is the miss (1.7% of the planes' spacing; Labat et al., doi:10.1021/acsnano.5b03857). That plane is lower than (11-20), as is seen. The gap there is unchanged within 0.4%, where luminescence suggests a fall of 0.55% (arXiv:1607.04036). That met its mark only barely, so small changes of a gap shouldn't be trusted. In GaN with 31% Sc, the steps between facing columns are 2% larger for the metals, and 15% smaller for N, than those imaged in a film that its authors modelled at that share (arXiv:2312.08645).", "doubts": ["Some of these results are doubtful; see the notes after them."], "wall_energy_mJ_per_m2": {"r²SCAN+rVV10": 842.2, "r²SCAN": 818.2, "PBEsol": 827.2, "LDA": 877.5, "HSE06": 829.4}, "barrier_to_one_step_mJ_per_m2": {"r²SCAN+rVV10": 450.8, "r²SCAN": 450.9, "PBEsol": 436.5, "LDA": 455.5, "HSE06": 470.0}, "agreement": "The methods agree on the sign of the wall's energy, and span 7% of the largest value. The methods agree on the sign of the barrier, and span 7% of the largest value.", "frame": "The wall lies in the xy plane, with the domain A above it and B below, and a step moves it upwards, so that B grows. From the non-polar parent, A's cations are shifted against its anions towards +x, and B's towards −x, and at a 90° wall both towards +z as well. A row is a line of atoms along x.", "in_r²SCAN+rVV10": {"single_domain": {"lattice_Å": {"a": 2.593, "c": 4.196}, "tensile_stress_GPa": {"a": 20.2, "c": 0.0}, "change_of_polarisation_as_the_wall_passes_by_Berry_phases_µC_per_cm2": 414.2}, "expansion_across_the_wall_pm": 3, "offset_of_A's_cation_lattice_from_B's_along_x_and_y_pm": [67, 0], "rows_across_the_wall": {"columns": "element, height above the wall (Å), shift along x (Å) from the middle of its three anions in the basal plane and the two along c", "rows": ["B -5.1 -0.526", "B -4.9 -0.526", "B -4.5 -0.526", "B -4.3 -0.525", "B -3.8 -0.528", "B -3.6 -0.525", "B -3.2 -0.529", "B -3.0 -0.526", "B -2.6 -0.528", "B -2.4 -0.530", "B -2.0 -0.531", "B -1.8 -0.533", "B -1.3 -0.453", "B -1.1 -0.534", "B -0.7 -0.453", "B -0.5 -0.455", "B -0.1 -0.456", "B 0.1 0.456", "B 0.5 0.455", "B 0.7 0.453", "B 1.1 0.534", "B 1.3 0.453", "B 1.8 0.533", "B 2.0 0.531", "B 2.4 0.530", "B 2.6 0.528", "B 3.0 0.526", "B 3.2 0.529", "B 3.6 0.525", "B 3.8 0.528", "B 4.3 0.525", "B 4.5 0.526", "B 4.9 0.526", "B 5.1 0.526", "B 5.5 0.526"]}, "bonds_and_charges": {"about": "An ion's neighbours are the counter-ions within 1.27 times the mean of its three shortest bonds.", "in_a_domain": {"B": {"ions_by_number_of_neighbours": {"4": 2}, "shortest_mean_longest_bond_Å": [1.572, 1.583, 1.587], "least_and_most_Bader_charge": [2.25, 2.25]}, "N": {"least_and_most_Bader_charge": [-2.25, -2.25]}}, "within_2.9_Å_of_the_wall": {"B": {"ions_by_number_of_neighbours": {"4": 18}, "shortest_mean_longest_bond_Å": [1.551, 1.577, 1.604], "least_and_most_Bader_charge": [2.25, 2.26]}, "N": {"least_and_most_Bader_charge": [-2.27, -2.24]}}, "the_same_at_the_top_of_the_step": {"B": {"ions_by_number_of_neighbours": {"3": 1, "4": 18}, "shortest_mean_longest_bond_Å": [1.521, 1.574, 1.604], "least_and_most_Bader_charge": [2.25, 2.27]}, "N": {"least_and_most_Bader_charge": [-2.3, -2.2]}}}, "step": {"wall's_area_in_the_cell_Å2": 39.2, "images'_energies_meV": [0, 351, 939, 1103, 728, 1104, 890, 225, 0], "share_of_the_step's_dipole_by_formal_charges": [0.0, 0.1, 0.22, 0.31, 0.5, 0.69, 0.79, 0.93, 1.0], "furthest_move": "B, by 0.67 Å", "order": "The cell's 2 moving rows go one after another.", "field_that_would_tilt_every_image_below_the_start_to_first_order_MV_per_cm": 68.0}}, "in_r²SCAN": {"lattice_Å": {"a": 2.595, "c": 4.199}, "tensile_stress_GPa": {"a": 20.1, "c": 0.0}, "change_of_polarisation_as_the_wall_passes_by_Berry_phases_µC_per_cm2": 413.5}, "in_PBEsol": {"lattice_Å": {"a": 2.592, "c": 4.194}, "tensile_stress_GPa": {"a": 19.7, "c": 0.0}, "change_of_polarisation_as_the_wall_passes_by_Berry_phases_µC_per_cm2": 413.5}, "band_edges": {"about": "On the k-mesh, with the potentials lined up in the middles of the domains.", "r²SCAN+rVV10": {"gap_of_a_single_domain_eV": 5.9, "gap_of_the_cell_with_walls_eV": 5.839, "shifts_of_its_valence_and_conduction_edges_eV": [-0.01, -0.07]}, "HSE06": {"gap_of_a_single_domain_eV": 6.732, "gap_of_the_cell_with_walls_eV": 6.676, "shifts_of_its_valence_and_conduction_edges_eV": [-0.01, -0.07]}}, "structure_in_r²SCAN+rVV10": {"about": "The atoms within 5.5 Å of the plane where the domains were joined, in Å.", "cell": [[4.196, 0.0, 0.0], [0.0, 9.348, 0.0], [0.0, 5.4, 21.864]], "atoms": ["B 1.762 6.752 -5.103", "N 0.191 6.752 -5.104", "B -0.335 2.797 -4.894", "N 2.289 2.797 -4.894", "B 1.763 4.236 -4.479", "N 0.191 4.235 -4.480", "B -0.334 0.280 -4.271", "N 2.289 0.281 -4.271", "B 1.762 1.720 -3.858", "N 0.191 1.720 -3.857", "B -0.334 7.112 -3.649", "N 2.289 7.112 -3.649", "B 1.761 -0.799 -3.238", "N 0.190 -0.799 -3.236", "B -0.335 4.596 -3.028", "N 2.289 4.595 -3.027", "B 1.761 6.032 -2.615", "N 0.190 6.033 -2.613", "B -0.336 2.076 -2.396", "N 2.293 2.080 -2.398", "B 1.761 3.515 -1.983", "N 0.195 3.512 -1.985", "B -0.337 -0.436 -1.770", "N 2.296 -0.437 -1.776", "B 1.761 0.991 -1.402", "N 0.194 0.991 -1.397", "B -0.338 6.400 -1.148", "N 2.296 6.398 -1.153", "B 1.762 7.822 -0.778", "N 0.195 7.824 -0.773", "B -0.338 3.913 -0.557", "N 2.296 3.906 -0.558", "B 1.760 5.304 -0.153", "N 0.198 5.311 -0.150", "B 0.333 1.373 0.154", "N 1.895 1.366 0.151", "B 2.431 2.764 0.558", "N -0.203 2.771 0.558", "B 0.331 8.203 0.778", "N 1.898 8.201 0.774", "B 2.431 0.277 1.148", "N -0.203 0.279 1.153", "B 0.332 5.686 1.402", "N 1.898 5.686 1.398", "B 2.430 7.113 1.770", "N -0.203 7.114 1.776", "B 0.332 3.162 1.983", "N 1.898 3.165 1.985", "B 2.428 4.600 2.397", "N -0.200 4.597 2.399", "B 0.331 0.645 2.615", "N 1.903 0.644 2.613", "B 2.428 2.081 3.028", "N -0.196 2.082 3.028", "B 0.332 7.476 3.238", "N 1.902 7.476 3.236", "B 2.427 8.913 3.650", "N -0.196 8.913 3.649", "B 0.331 4.957 3.858", "N 1.902 4.957 3.858", "B 2.427 6.397 4.271", "N -0.196 6.396 4.271", "B 0.330 2.441 4.480", "N 1.902 2.442 4.480", "B 2.428 3.880 4.895", "N -0.196 3.880 4.894", "B 0.330 9.273 5.104", "N 1.902 9.273 5.104"]}, "notes_on_the_results": {"doubts": ["In PBEsol: The band didn't fully converge, and the largest force at its top is 0.03 eV/Å."]}, "run_times": ["r²SCAN+rVV10 relaxation of the unit cell in our DFT code, with starts or steps proposed by the learned potential PET-MAD, and its Berry phases, 2 runs (4 atoms): 29 to 35 s each on 8 vCPUs (AMD EPYC).", "r²SCAN+rVV10 relaxations and elastic bands of a clean wall in our DFT code, with starts or steps proposed by the learned potential PET-MAD (140 atoms): 1,321 s on 16 vCPUs (AMD EPYC).", "r²SCAN+rVV10 single points in our DFT code, with a search for lower electronic states (140 atoms): 49 s on 16 vCPUs (AMD EPYC).", "LDA relaxation of the unit cell in our DFT code, with starts or steps proposed by the learned potential PET-MAD, and its Berry phases, 2 runs (4 atoms): 23 to 35 s each on 8 vCPUs (AMD EPYC).", "LDA single points in our DFT code, with a search for lower electronic states (140 atoms): 35 s on 16 vCPUs (AMD EPYC).", "HSE06 relaxation of the unit cell in our DFT code, with starts or steps proposed by the learned potential PET-MAD, 2 runs (4 atoms): 23 to 28 s each on 8 vCPUs (AMD EPYC).", "HSE06 single points in our DFT code, with a search for lower electronic states (140 atoms): 27 s on one H200.", "r²SCAN relaxation of the unit cell in our DFT code, with starts or steps proposed by the learned potential PET-MAD, and its Berry phases, 2 runs (4 atoms): 27 to 34 s each on 8 vCPUs (AMD EPYC).", "r²SCAN relaxations and elastic bands of a clean wall in our DFT code, with starts or steps proposed by the learned potential PET-MAD (140 atoms): 960 s on 16 vCPUs (AMD EPYC).", "r²SCAN single points in our DFT code, with a search for lower electronic states (140 atoms): 63 s on 16 vCPUs (Intel Xeon).", "PBEsol relaxation of the unit cell in our DFT code, with starts or steps proposed by the learned potential PET-MAD, and its Berry phases, 2 runs (4 atoms): 21 s each on 8 vCPUs (AMD EPYC).", "PBEsol relaxations and elastic bands of a clean wall in our DFT code, with starts or steps proposed by the learned potential PET-MAD (140 atoms): 1,860 s on 16 vCPUs (AMD EPYC).", "PBEsol single points in our DFT code, with a search for lower electronic states (140 atoms): 37 s on 16 vCPUs (AMD EPYC)."]}